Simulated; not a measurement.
{"material": "Mg₂La on Cd₂SeTe(001)", "family": "metallic compounds on III–V and II–VI semiconductors", "design": {"semiconductor": "Cd2SeTe", "face": "(001)", "contact": "Mg2La"}, "name": "Mg₂La on Cd₂SeTe(001)", "semiconductor": "Cd2SeTe", "semiconductor_face": "(001)", "contact": "Mg2La", "contact_structure": "relaxed from COD 2206344", "contact_space_group": "Fd-3m", "spin": "none, so any magnetic order is left out", "terminating_element": null, "segregated_element": null, "method": "Periodic cells of alternating semiconductor and contact, each with two interfaces and its own orientation of the contact, which takes the strain. The learned potential PET-MAD chose each cell's endings and arrangement. Our DFT code then relaxed all but the semiconductor's middle in r²SCAN (PAW, 480 eV). A barrier joins r²SCAN's Fermi level to the bulk's HSE06 band edges through the electrostatic potential in that middle, with spin–orbit coupling in the valence edge. It and the interface energy are means of the cell's two interfaces. The interface energy is against the bulk semiconductor and the strained contact, whose strain energy is the learned potential's, at the chemical potentials given, which are in the middle of any range that is left free, and against the pure element for any added atoms. That with no reservoir has each cell at the potentials that favour it least, of those that the two crystals allow with the difference between the two mixed elements held as given. A relaxation has settled once its forces are under 0.12 eV/Å and the next step promises under 0.03 eV, or once they are under 0.35 eV/Å and two steps have gained under 0.03 eV.", "check_against_measurements": {"summary": "This method failed its comparison with measurements on such contacts. Against 47 published barriers of cleanly laid contacts on III–V crystals, nearly all pure metals and two on an antimony-covered face, it was 0.30 eV off (root mean square), and 0.19 eV too low on average. The difference between two contacts on one crystal was 0.22 eV off, which is worse than the 0.17 eV of predicting none, though the difference between two semiconductors under one metal did beat that. These compounds, the ordered alloys and interface energies are unchecked. So these values are this method's, and aren't known to be a real contact's.", "properties": {}}, "notes": ["every interface is clean and at 0 K; the search lets the outer 3 to 4 Å of each crystal mix, which for a reactive metal can take up most or all of the contact, as that may be only 11 Å thick", "the search is short and can miss the lowest arrangement, and the barriers have no image lowering or band bending", "the k-mesh is shifted to leave out the zone's centre, so states at a band's very edge aren't sampled; a negative barrier means that the Fermi level lies in the band, and its size is rough", "VASP supplied the band edges' small steps from the k-mesh to the true extrema, and the spin–orbit shift", "the two mixed elements' chemical potentials differ as the energies of formation of CdSe and CdTe do, or as nearly as the contact allows", "Cd₂SeTe is an ordered crystal, which stands for the alloy with equal parts", "a parent compound's calculated gap is 0.2 to 0.4 eV too narrow, so this crystal's is probably narrower than the real alloy's", "the comparison with measurements above has no II–VI crystal; in a separate one, electron barriers on ZnS, ZnTe and CdTe were nearly 0.4 eV too low"], "caution": "Some of these results are doubtful; see the notes after them.", "electron_barrier_eV": -0.14, "hole_barrier_eV": 1.23, "hse06_band_gap_eV": 1.1, "interface_energy_J_per_m2": -2.1, "interface_energy_with_no_reservoir_J_per_m2": -1.42, "values_are": "means over the cells", "cells_without_a_result": 0, "barrier_standard_error_eV": 0.51, "barrier_standard_error_is": "from the difference between a cell's two interfaces", "chemical_potentials_against_the_elements_eV": {"Cd": -0.55, "Se": -0.95, "Te": -0.55, "Mg": -0.12, "La": -0.23}, "cells": [{"contact_face": "(100)", "contact_strains_percent": [2.4, 2.4], "area_angstrom2": 40.5, "formula": "Cd17La7Mg13Se13Te10", "electron_barrier_eV": -0.14, "hole_barrier_eV": 1.23, "interface_energy_J_per_m2": -2.1, "rough_electron_barriers_at_the_semiconductors_upper_and_lower_faces_from_the_field_in_its_middle_eV": [0.37, -0.65], "k_mesh": [4, 4, 1], "largest_force_eV_per_angstrom": 0.052, "relaxation_settled": true, "thickest_mixed_layer_angstrom": 3.3, "contact_atoms": 20, "contact_atoms_over_3.6_angstrom_from_the_semiconductors": 7, "structure_from_the_learned_potential": {"lattice_angstrom": [[4.5, 4.501, 0.0], [-4.5, 4.501, 0.0], [-1.621, -1.478, 44.668]], "species": ["Mg", "Mg", "La", "Se", "Mg", "Mg", "Se", "Se", "La", "Cd", "Te", "Te", "Cd", "Cd", "Se", "Se", "Cd", "Cd", "Te", "Te", "Cd", "Cd", "Se", "Se", "Cd", "Cd", "Te", "Te", "Cd", "Cd", "Se", "Se", "Cd", "Cd", "Te", "Te", "Cd", "Cd", "Cd", "Se", "Cd", "Te", "Se", "La", "Mg", "Se", "Se", "Mg", "Te", "Mg", "La", "Mg", "Mg", "La", "Mg", "Mg", "La", "Mg", "Mg", "La"], "cartesian_positions_angstrom": [[-0.312, 1.402, -18.45], [-2.739, 3.828, -18.34], [0.652, 4.928, -17.082], [-1.43, 2.543, -16.38], [-2.704, 6.18, -16.078], [-0.585, 8.352, -15.998], [1.551, 4.121, -14.304], [-3.526, 4.783, -14.022], [-1.844, 2.264, -13.462], [2.097, 2.294, -12.318], [0.134, 6.686, -11.192], [-0.214, 2.292, -10.766], [0.015, 8.86, -9.315], [0.007, 4.641, -9.198], [2.277, 4.491, -7.829], [-2.273, 4.51, -7.823], [-2.25, 6.751, -6.324], [2.25, 6.751, -6.324], [0.0, 6.751, -4.631], [0.0, 2.25, -4.631], [0.0, 0.0, -2.94], [0.0, 4.501, -2.94], [2.25, 4.501, -1.47], [-2.25, 4.501, -1.47], [-2.25, 6.751, 0.0], [2.25, 6.751, 0.0], [0.0, 6.751, 1.693], [0.0, 2.25, 1.693], [0.0, 0.0, 3.384], [0.0, 4.501, 3.384], [2.25, 4.501, 4.854], [-2.25, 4.501, 4.854], [-2.25, 6.751, 6.324], [2.25, 6.751, 6.324], [0.011, 6.672, 7.965], [-0.013, 2.247, 8.133], [-4.417, 4.41, 9.713], [0.138, 4.475, 9.875], [-1.594, 7.271, 11.299], [-2.216, 4.702, 11.23], [2.186, 5.657, 11.312], [-0.412, 2.158, 13.108], [-0.788, 7.334, 14.251], [-2.332, 4.544, 14.314], [2.429, 5.012, 14.634], [0.319, 4.212, 15.953], [-2.301, 2.387, 16.445], [-0.33, 6.629, 16.793], [-3.107, 5.676, 17.612], [2.146, 4.722, 17.876], [-0.852, 3.436, 18.678], [-1.918, 6.868, 19.949], [-4.369, 4.46, 19.926], [1.334, 5.624, 21.12], [0.228, 2.265, 22.045], [-2.02, 4.508, 22.036], [-0.879, 7.884, 23.096], [-2.004, 2.292, 24.26], [0.197, 4.496, 24.267], [-3.128, 5.63, 25.403]]}, "structure_relaxed_in_r2scan": {"lattice_angstrom": [[4.5, 4.501, 0.0], [-4.5, 4.501, 0.0], [-1.682, -1.48, 44.684]], "species": ["Mg", "Mg", "La", "Se", "Mg", "Mg", "Se", "Se", "La", "Cd", "Te", "Te", "Cd", "Cd", "Se", "Se", "Cd", "Cd", "Te", "Te", "Cd", "Cd", "Se", "Se", "Cd", "Cd", "Te", "Te", "Cd", "Cd", "Se", "Se", "Cd", "Cd", "Te", "Te", "Cd", "Cd", "Cd", "Se", "Cd", "Te", "Se", "La", "Mg", "Se", "Se", "Mg", "Te", "Mg", "La", "Mg", "Mg", "La", "Mg", "Mg", "La", "Mg", "Mg", "La"], "cartesian_positions_angstrom": [[-0.314, 1.425, -18.42], [-2.708, 3.808, -18.341], [0.673, 4.937, -17.044], [-1.445, 2.568, -16.344], [-2.695, 6.125, -16.078], [-0.569, 8.337, -16.002], [1.526, 4.141, -14.264], [-3.562, 4.78, -13.99], [-1.808, 2.262, -13.475], [2.107, 2.276, -12.344], [0.133, 6.698, -11.168], [-0.177, 2.292, -10.736], [0.002, 8.863, -9.301], [-0.003, 4.644, -9.195], [2.269, 4.494, -7.806], [-2.278, 4.508, -7.802], [-2.25, 6.751, -6.324], [2.25, 6.751, -6.324], [0.0, 6.751, -4.631], [0.0, 2.25, -4.631], [0.0, 0.0, -2.94], [0.0, 4.501, -2.94], [2.25, 4.501, -1.47], [-2.25, 4.501, -1.47], [-2.25, 6.751, 0.0], [2.25, 6.751, 0.0], [0.0, 6.751, 1.693], [0.0, 2.25, 1.693], [0.0, 0.0, 3.384], [0.0, 4.501, 3.384], [2.25, 4.501, 4.854], [-2.25, 4.501, 4.854], [-2.25, 6.751, 6.324], [2.25, 6.751, 6.324], [0.006, 6.697, 7.931], [-0.011, 2.269, 8.126], [-4.407, 4.426, 9.729], [0.134, 4.541, 9.886], [-1.357, 7.262, 11.421], [-2.203, 4.704, 11.232], [2.218, 5.699, 11.257], [-0.382, 2.153, 13.162], [-0.814, 7.355, 14.383], [-2.339, 4.569, 14.274], [2.37, 5.016, 14.592], [0.296, 4.243, 16.022], [-2.284, 2.369, 16.414], [-0.286, 6.65, 16.96], [-3.238, 5.604, 17.606], [2.235, 4.699, 17.826], [-0.861, 3.463, 18.604], [-1.946, 6.827, 19.848], [-4.391, 4.42, 19.881], [1.306, 5.627, 21.083], [0.192, 2.267, 22.038], [-2.054, 4.498, 22.048], [-0.912, 7.87, 23.042], [-2.036, 2.3, 24.282], [0.15, 4.484, 24.286], [-3.196, 5.639, 25.477]]}}], "notes_on_the_results": {"notes": ["in cell 1 the two interfaces together are rich in the semiconductor's anions, as the search could choose among a face's endings and add atoms; a real contact with fewer to draw on could have another barrier", "at electron barriers under 0.14 eV the Fermi level is inside r²SCAN's own conduction band, whose electrons may hold the barrier up", "in its cell the two crystals have mixed, so the interface isn't abrupt: the barrier there is that of the mixed layer found, and not of the contact's own crystal and face, and the interface energy includes the heat of that reaction, as far as this thin cell and short search let it go", "the search could add or remove atoms at the chemical potentials given, as if from a reservoir, and the interface energy includes what that gained; had the two crystals been their only source, with pure elements left over or the alloy's proportions shifted, the same cells would give −1.42 J/m², or less if those elements reacted in turn", "along (001) this ordered alloy is a stack of pure planes, and the search tried only three of each face's four endings, so which parent compound's layer meets the contact, and a surplus of up to a plane, may come from that limit or from only a slight preference"]}, "run_times": ["structure search with the learned potential PET-MAD (60 atoms): 352 s on 16 vCPUs (AMD EPYC).", "r²SCAN relaxation in our DFT code (60 atoms): 67 s on 16 vCPUs (AMD EPYC).", "r²SCAN single point in our DFT code (60 atoms): 166 s on 16 vCPUs (AMD EPYC)."]}